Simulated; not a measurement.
{"material": "amorphous SiO₂/largely crystalline HfO₂ with an oxide layer of 50% Ga and 50% Zr", "family": "dipole layers between amorphous silica and largely crystalline hafnia", "design": {"dopant": "Zr", "codopant": "Ga", "share": 50}, "added_cations_1e14_per_cm2": {"Ga": 3.63, "Zr": 3.63}, "method": "Learned potentials made this structure. NEP89 quenched the two films, and PET-MAD relaxed them, and then, with every mass set to 25 u, melted the middle of the stack at 5000 K, held it at 3200 K for 4.5 ps, cooled it to 1400 K in 9 ps and then to 100 K, and relaxed it. r²SCAN at 500 eV (PAW, Γ point, dipole correction) then relaxed it for up to 12 steps, towards 0.12 eV/Å. Atoms tagged 0 stayed where the potentials put them, and those tagged 2 moved as one body. The undoped stacks' and crystalline oxides' values were calculated beforehand in the DFT code, with the same PAW files. A threshold shift is the vacuum step of a blank, which is the same stack with a layer of HfO₂, less this stack's.", "check_against_measurements": "This method missed its check: for six elements, differences between mean shifts were 0.32 V off, where 0.25 was allowed and predicting no change gives 0.44. That supports a large change's direction, and not its size. The other quantities are unchecked. No measured shift was compared for Ga. No measured shift was compared for Zr.", "limits": "There is no silicon channel, gate metal or fixed charge, and the layer was put at the interface by hand. The potentials have no explicit long-range electrostatics. PET-MAD's energies favour large dipoles more than r²SCAN's do, so it probably exaggerates differences between layers. The slab's free faces can set its gap. The melt's height is fixed by an assumed volume for each oxide, which the added thickness mostly repeats.", "note": "This is one small glass. Its step scatters from glass to glass by 0.6 to 1.2 V, depending on the layer, so only the mean of many is a prediction. A state's shares are as the DFT code divides it among the atoms, and another division would give other shares.", "zero_of_the_shifts": "The blank only adds HfO₂ to HfO₂, which should shift nothing, yet its vacuum step lies 0.26 ± 0.05 V from that of the stack with no layer, for an unknown cause. So the zero of these shifts is unsure by about that much, and those from the blank were mostly more negative than the measured ones.", "threshold_shift_of_all_cells_V": {"mean": 0.006, "standard_error": 0.062, "cells": 125, "mean_from_the_stack_with_no_layer": 0.278}, "r2SCAN": {"vacuum_step_hafnia_less_silica_eV": -1.731, "slab_gap_eV": 4.347, "highest_filled_state_shares": {"O": 0.95, "Si": 0.0, "Hf": 0.05, "Ga": 0.0, "Zr": 0.0}, "lowest_empty_state_shares": {"O": 0.32, "Si": 0.01, "Hf": 0.15, "Ga": 0.0, "Zr": 0.52}, "threshold_shift_V": -0.127, "largest_force_left_eV_per_angstrom": 0.095, "dopants": {"Ga": {"effective_coordination_number": 4.06, "oxygen_bond_angstrom": 1.849, "share_of_its_oxygens_on_Si": 0.53, "share_of_its_oxygens_on_Hf": 0.53}, "Zr": {"effective_coordination_number": 4.59, "oxygen_bond_angstrom": 2.052, "share_of_its_oxygens_on_Si": 0.38, "share_of_its_oxygens_on_Hf": 0.62}}, "Si_O_Si_bridges": 38, "oxygens_on_one_Si": 20, "O_O_bonds": 0}, "structure_from_the_learned_potentials": {"cell_angstrom": [10.5, 10.5, 29.0], "elements": "O O Si O Si O O O O O Si Si O O O O O O O Si O O Si O O O O O Si O O O O Si O Si O Si O O Si O O O Si O O O Si O Si Si Si Si Si O O O O O O O O O Si Si Si Si O Si O Si Hf O O O Hf Hf O O O O O O Hf Hf O O O O O O O O O O O O O O O Hf Hf O O Hf Hf O O Hf Hf O O O Hf O O Hf Hf Hf O Hf O O O O O Hf O O Hf Hf O Hf O O O O Hf Hf O O Hf Hf O Ga O O Zr O O O O O O Zr O Ga O Ga O Zr Ga Zr O O", "tags": "0001001101111000001110110011010100000101011001001011111111001111100000001122122121212221211112212222221121111222212211221121211222112111121211121111111111111111111111", "positions_angstrom": [[3.497, 2.172, 6.298], [4.709, 10.22, 8.625], [0.591, 2.062, 8.659], [7.498, 2.58, 9.425], [2.102, 1.363, 6.308], [1.678, 7.81, 5.2], [0.582, 1.887, 10.254], [9.281, 9.453, 12.521], [9.574, 1.588, 8.316], [8.458, 0.289, 10.484], [6.822, 3.99, 9.782], [7.552, 5.243, 12.501], [5.429, 3.76, 10.526], [1.025, 2.388, 5.642], [9.637, 4.157, 6.39], [4.038, 8.484, 5.852], [7.383, 0.137, 8.267], [5.687, 0.768, 6.458], [4.799, 7.442, 10.898], [3.838, 3.832, 10.598], [10.18, 5.993, 10.199], [10.448, 8.305, 8.933], [4.314, 1.128, 9.57], [7.687, 4.687, 10.953], [1.365, 6.654, 7.58], [8.922, 6.267, 8.011], [8.392, 8.018, 10.261], [2.352, 7.734, 9.846], [2.509, 8.99, 5.958], [8.818, 0.175, 15.326], [2.26, 10.498, 5.432], [3.172, 2.423, 10.05], [4.19, 7.248, 8.228], [8.236, 1.189, 9.135], [9.948, 6.637, 5.665], [6.011, 10.142, 7.599], [7.526, 5.428, 5.971], [3.758, 6.918, 9.773], [5.747, 3.474, 6.372], [4.657, 0.713, 11.074], [4.978, 2.168, 6.912], [9.088, 5.317, 12.991], [6.639, 4.449, 13.608], [4.911, 2.234, 8.555], [9.001, 5.64, 6.519], [4.936, 8.073, 13.496], [5.216, 6.1, 6.332], [1.629, 1.094, 7.856], [0.792, 2.222, 11.821], [0.963, 3.523, 8.019], [4.224, 7.716, 14.915], [9.42, 7.107, 9.353], [7.744, 9.566, 15.908], [3.163, 3.718, 16.571], [5.806, 7.87, 12.13], [3.42, 5.31, 10.048], [3.652, 3.628, 12.242], [1.092, 3.834, 11.85], [6.573, 4.87, 8.425], [2.074, 9.091, 7.51], [6.313, 9.881, 15.293], [0.241, 6.456, 15.389], [9.725, 2.65, 16.749], [4.486, 1.38, 14.027], [8.246, 9.351, 11.24], [6.244, 4.941, 6.818], [4.938, 7.596, 6.86], [1.471, 7.997, 8.506], [6.199, 8.6, 7.132], [1.042, 6.544, 5.981], [1.518, 5.007, 5.697], [0.704, 3.779, 6.417], [9.917, 9.52, 19.58], [3.323, 7.606, 18.528], [6.379, 6.511, 21.985], [9.879, 3.988, 21.795], [6.478, 4.105, 19.607], [8.129, 5.396, 22.277], [8.124, 9.275, 23.731], [7.751, 9.967, 17.523], [6.379, 3.987, 21.793], [0.8, 7.867, 19.907], [2.878, 6.511, 21.987], [1.226, 5.19, 20.129], [4.628, 5.397, 22.277], [1.127, 0.148, 22.263], [8.132, 6.836, 23.797], [8.146, 5.307, 20.124], [9.878, 1.268, 21.977], [6.619, 2.344, 16.014], [9.065, 7.784, 18.797], [8.1, 10.26, 20.146], [3.491, 4.793, 17.76], [4.626, 9.276, 23.735], [4.628, 6.836, 23.8], [1.134, 10.426, 20.193], [6.376, 9.239, 21.782], [4.627, 4.022, 23.746], [9.879, 6.514, 21.975], [4.626, 1.58, 23.792], [9.879, 9.242, 21.78], [6.379, 7.986, 23.368], [4.882, 6.528, 18.02], [4.479, 10.246, 20.078], [2.878, 9.237, 21.781], [9.744, 7.44, 16.85], [9.971, 6.144, 19.654], [2.191, 2.441, 19.078], [6.192, 4.879, 17.736], [1.127, 5.396, 22.276], [9.879, 7.984, 23.362], [1.129, 4.022, 23.748], [1.128, 1.58, 23.794], [2.515, 10.424, 18.001], [2.878, 7.985, 23.368], [2.877, 1.263, 21.976], [2.953, 6.722, 14.51], [5.152, 0.905, 15.724], [9.878, 2.73, 23.375], [6.378, 2.729, 23.374], [0.991, 4.011, 14.401], [10.316, 4.459, 15.918], [8.127, 4.022, 23.75], [1.163, 0.736, 15.722], [2.876, 3.987, 21.792], [1.041, 9.075, 14.375], [8.254, 8.067, 15.735], [4.626, 0.147, 22.261], [1.123, 6.835, 23.797], [6.378, 1.264, 21.979], [3.922, 1.28, 18.819], [2.956, 4.207, 19.698], [8.128, 1.58, 23.796], [2.489, 8.936, 19.678], [5.53, 0.498, 17.87], [5.117, 6.811, 15.973], [0.593, 8.779, 17.212], [1.127, 9.275, 23.734], [2.505, 4.735, 13.523], [8.128, 0.15, 22.262], [7.503, 2.551, 18.956], [4.689, 5.407, 20.04], [6.38, 9.666, 19.272], [2.878, 2.729, 23.371], [4.72, 2.884, 19.693], [3.744, 1.572, 12.42], [3.762, 4.192, 15.156], [1.948, 1.29, 12.494], [0.976, 1.626, 17.499], [1.369, 6.252, 12.628], [10.151, 5.593, 17.747], [6.136, 7.853, 18.764], [3.778, 2.206, 16.867], [10.041, 1.771, 12.764], [3.639, 9.1, 15.624], [8.184, 1.579, 17.448], [6.843, 6.684, 12.399], [1.913, 9.574, 16.15], [6.702, 9.181, 11.786], [1.204, 7.33, 14.073], [8.324, 4.81, 15.795], [6.502, 4.392, 15.595], [10.454, 5.324, 11.805], [10.224, 0.127, 13.856], [1.556, 3.558, 16.786], [9.907, 0.716, 18.361]]}, "structure_after_r2SCAN": {"cell_angstrom": [10.5, 10.5, 29.0], "elements": "O O Si O Si O O O O O Si Si O O O O O O O Si O O Si O O O O O Si O O O O Si O Si O Si O O Si O O O Si O O O Si O Si Si Si Si Si O O O O O O O O O Si Si Si Si O Si O Si Hf O O O Hf Hf O O O O O O Hf Hf O O O O O O O O O O O O O O O Hf Hf O O Hf Hf O O Hf Hf O O O Hf O O Hf Hf Hf O Hf O O O O O Hf O O Hf Hf O Hf O O O O Hf Hf O O Hf Hf O Ga O O Zr O O O O O O Zr O Ga O Ga O Zr Ga Zr O O", "tags": "0001001101111000001110110011010100000101011001001011111111001111100000001122122121212221211112212222221121111222212211221121211222112111121211121111111111111111111111", "positions_angstrom": [[3.497, 2.172, 6.298], [4.709, 10.22, 8.625], [0.591, 2.062, 8.659], [7.495, 2.575, 9.444], [2.102, 1.363, 6.308], [1.678, 7.81, 5.2], [0.573, 1.838, 10.238], [9.316, 9.431, 12.456], [9.574, 1.588, 8.316], [8.47, 0.301, 10.477], [6.801, 3.981, 9.771], [7.532, 5.259, 12.452], [5.408, 3.736, 10.517], [1.025, 2.388, 5.642], [9.637, 4.157, 6.39], [4.038, 8.484, 5.852], [7.383, 0.137, 8.267], [5.687, 0.768, 6.458], [4.838, 7.408, 10.85], [3.816, 3.808, 10.544], [10.152, 6.005, 10.176], [10.448, 8.305, 8.933], [4.271, 1.111, 9.535], [7.662, 4.734, 10.903], [1.365, 6.654, 7.58], [8.922, 6.267, 8.011], [8.361, 8.036, 10.211], [2.359, 7.736, 9.843], [2.509, 8.99, 5.958], [8.807, 0.189, 15.168], [2.26, 10.498, 5.432], [3.133, 2.411, 9.986], [4.19, 7.248, 8.228], [8.236, 1.189, 9.135], [9.948, 6.637, 5.665], [6.011, 10.142, 7.599], [7.526, 5.428, 5.971], [3.756, 6.909, 9.757], [5.747, 3.474, 6.372], [4.499, 0.642, 11.045], [4.978, 2.168, 6.912], [9.065, 5.262, 12.97], [6.554, 4.438, 13.462], [4.911, 2.234, 8.555], [9.001, 5.64, 6.519], [4.904, 8.084, 13.389], [5.216, 6.1, 6.332], [1.629, 1.094, 7.856], [0.671, 2.253, 11.785], [0.963, 3.523, 8.019], [4.191, 7.724, 14.795], [9.404, 7.12, 9.334], [7.727, 9.55, 15.667], [3.116, 3.692, 16.392], [5.828, 7.886, 12.07], [3.411, 5.304, 10.035], [3.585, 3.565, 12.175], [1.041, 3.838, 11.742], [6.573, 4.87, 8.425], [2.074, 9.091, 7.51], [6.306, 9.881, 15.041], [0.197, 6.457, 15.213], [9.699, 2.625, 16.529], [4.318, 1.34, 13.932], [8.249, 9.355, 11.202], [6.244, 4.941, 6.818], [4.938, 7.596, 6.86], [1.471, 7.997, 8.506], [6.199, 8.6, 7.132], [1.042, 6.544, 5.981], [1.518, 5.007, 5.697], [0.704, 3.779, 6.417], [9.887, 9.475, 19.325], [3.27, 7.556, 18.286], [6.352, 6.425, 21.752], [9.852, 3.902, 21.562], [6.456, 4.028, 19.383], [8.101, 5.31, 22.044], [8.097, 9.189, 23.498], [7.705, 9.913, 17.297], [6.351, 3.9, 21.56], [0.773, 7.807, 19.678], [2.851, 6.424, 21.754], [1.19, 5.13, 19.901], [4.601, 5.31, 22.044], [1.1, 0.062, 22.03], [8.104, 6.75, 23.564], [8.117, 5.228, 19.898], [9.85, 1.181, 21.744], [6.564, 2.271, 15.819], [9.015, 7.73, 18.596], [8.074, 10.2, 19.914], [3.445, 4.77, 17.573], [4.598, 9.19, 23.502], [4.601, 6.749, 23.567], [1.102, 10.368, 19.955], [6.348, 9.153, 21.549], [4.599, 3.936, 23.513], [9.851, 6.427, 21.742], [4.599, 1.494, 23.559], [9.851, 9.156, 21.547], [6.352, 7.899, 23.135], [4.846, 6.484, 17.845], [4.445, 10.179, 19.866], [2.851, 9.15, 21.548], [9.687, 7.435, 16.651], [9.939, 6.095, 19.434], [2.156, 2.392, 18.892], [6.129, 4.822, 17.541], [1.1, 5.31, 22.043], [9.851, 7.898, 23.129], [1.102, 3.936, 23.515], [1.1, 1.493, 23.561], [2.484, 10.382, 17.793], [2.851, 7.899, 23.135], [2.85, 1.177, 21.743], [2.919, 6.737, 14.392], [5.089, 0.829, 15.559], [9.851, 2.643, 23.142], [6.35, 2.643, 23.14], [0.991, 4.023, 14.254], [10.243, 4.453, 15.723], [8.099, 3.936, 23.517], [1.14, 0.748, 15.556], [2.849, 3.9, 21.559], [1.043, 9.09, 14.259], [8.236, 8.053, 15.482], [4.599, 0.061, 22.028], [1.096, 6.749, 23.564], [6.35, 1.177, 21.746], [3.888, 1.234, 18.63], [2.92, 4.155, 19.487], [8.1, 1.494, 23.563], [2.454, 8.877, 19.452], [5.454, 0.411, 17.655], [5.088, 6.821, 15.831], [0.503, 8.802, 17.06], [1.099, 9.189, 23.501], [2.49, 4.77, 13.401], [8.1, 0.064, 22.029], [7.457, 2.482, 18.713], [4.656, 5.357, 19.832], [6.351, 9.611, 19.054], [2.85, 2.643, 23.138], [4.69, 2.831, 19.487], [3.574, 1.54, 12.342], [3.756, 4.19, 15.003], [1.767, 1.27, 12.51], [0.93, 1.632, 17.323], [1.342, 6.274, 12.502], [10.112, 5.569, 17.528], [6.104, 7.796, 18.595], [3.736, 2.188, 16.701], [9.885, 1.847, 12.686], [3.621, 9.113, 15.494], [8.166, 1.531, 17.191], [6.897, 6.736, 12.392], [1.882, 9.58, 16.015], [6.701, 9.212, 11.738], [1.176, 7.354, 13.931], [8.243, 4.753, 15.648], [6.421, 4.306, 15.44], [10.412, 5.319, 11.763], [10.262, 0.183, 13.725], [1.508, 3.553, 16.613], [9.856, 0.7, 18.147]]}, "run_times": ["melt and quench of 2 cells with the learned potential PET-MAD, 64 runs (166 atoms): 2,154 to 4,766 s each on 4 vCPUs (AMD EPYC, Intel Xeon).", "r²SCAN relaxation, 128 runs (166 atoms): 99 to 749 s each on 16 vCPUs (AMD EPYC, Intel Xeon).", "HSE06 single point, 4 runs (166 atoms): 464 to 892 s each on 16 vCPUs (AMD EPYC, Intel Xeon)."]}